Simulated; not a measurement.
{"formula": "AgRuH2Cl8", "space_group": "P-1", "property": "band gap", "method": {"name": "HSE06, without phonons or spin–orbit coupling", "program": "dft", "known_error": "In our one test on a magnet of a 4d or 5d metal HSE06's gap was about 2 eV wider than the measured one, and in 44 magnetic insulators of 3d metals it missed by 0.7 eV on average."}, "notes": ["Whether the gap is direct is judged in the zone of the magnetic cell, which is twice as large as the crystal's primitive cell and folds its bands.", "The remaining notes are on the crystal's structure and ground state.", "r²SCAN+rVV10 can choose the wrong magnetic order, or give one to a crystal that really has none."], "caution": "The crystal's structure or ground state is in some doubt; see the notes after the results.", "structure": {"cell": {"a": 5.773, "b": 6.067, "c": 7.564, "alpha": 90.17, "beta": 89.15, "gamma": 85.74}, "sites": [["Ag", "1a", 0, 0, 0], ["Ru", "1b", 0, 0, 0.5], ["H", "2i", 0.2606, 0.3242, 0.2006], ["Cl", "2i", 0.231, 0.8161, 0.2851], ["Cl", "2i", 0.2369, 0.8423, 0.7161], ["Cl", "2i", 0.2284, 0.2949, 0.4832], ["Cl", "2i", 0.2738, 0.3193, 0.0262]], "relaxed_in": "r²SCAN+rVV10", "starting_structure": "a calculated one from the Alexandria database"}, "values": {"band_gap_eV": 0.76, "gap_type": "indirect", "least_direct_gap_eV": 0.91}, "ground_state": {"method": "r²SCAN+rVV10", "program": "dft", "energy_above_hull_meV_per_atom": 11, "band_gap_eV": 0.22, "magnetic_order": "antiferromagnetic"}, "notes_on_the_results": {"notes": ["The remaining notes are on the crystal's structure and ground state.", "The ground state leaves out spin–orbit coupling, which is strong on Ru, and can change or remove the moments, and with them the order and any gap."]}, "run_times": {"this_property": ["HSE06 single point with band energies, 3 runs (24 atoms, 3×3×3 k-mesh, spin-polarised): from 82 s (bands at 7 k-points) to 97 s (bands at 8 k-points) on 32 vCPUs (Intel Xeon), summing to 4.5 min.", "PBEsol+U single point, 5 runs (24 atoms, 8 k-points, spin-polarised): 23 to 30 s each on 4 vCPUs (Intel Xeon), summing to 2.2 min.", "PBEsol+U search for the lowest filling of the orbitals (24 atoms, 8 k-points, spin-polarised, light settings): 19 s on 4 vCPUs (Intel Xeon).", "Together these used 2.6 vCPU-hours."]}}